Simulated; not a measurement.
{"formula": "TlThBr5", "space_group": "Immm", "property": "band gap", "method": {"name": "HSE06, without phonons or spin–orbit coupling, but for the values that name the coupling", "program": "dft", "known_error": "In our tests on ten halides of Tl or Pb, HSE06 without spin–orbit coupling missed the measured gap by 0.3 eV on average, either way."}, "notes": ["The change that spin–orbit coupling makes to the gap is from HSE06 made self-consistent with it.", "In our tests on five halides of Tl or Pb, HSE06's gap with the coupling was 0.4 to 1.0 eV narrower than the measured one.", "Coordinates of k are in the reciprocal axes of the conventional cell."], "values": {"band_gap_eV": 3.95, "gap_type": "indirect", "valence_top_at": "zone-boundary point k = (0.5, 0.5, 0.5)", "conduction_bottom_at": "zone-boundary point k = (0, 0.5, 0.5)", "least_direct_gap_eV": 4.39, "least_direct_gap_at": "zone-boundary point k = (0, 0.5, 0.5)", "band_gap_with_spin_orbit_eV": 3.8, "least_direct_gap_with_spin_orbit_eV": 4.2}, "structure": {"cell": {"a": 5.795, "b": 9.232, "c": 11.994}, "sites": [["Tl", "2a", 0, 0, 0], ["Th", "2c", 0.5, 0.5, 0], ["Br", "2d", 0.5, 0, 0.5], ["Br", "4h", 0, 0.3047, 0.5], ["Br", "4i", 0, 0, 0.2679]], "relaxed_in": "r²SCAN+rVV10", "starting_structure": "a calculated one from the Alexandria database"}, "ground_state": {"method": "r²SCAN+rVV10", "program": "dft", "energy_above_hull_meV_per_atom": 141, "band_gap_eV": 3.55, "band_gap_with_spin_orbit_eV": 3.37, "magnetic_order": "none"}, "run_times": {"this_property": ["HSE06 single point with band energies, 2 runs (7 atoms): 7 s (16 k-points, bands at 2 k-points) and 9 s (24 k-points, bands at 4 k-points) on 16 vCPUs (Intel Xeon).", "HSE06+SOC single point with band energies (7 atoms, 16 k-points, bands at 2 k-points): 57 s on 16 vCPUs (Intel Xeon).", "Together these used 19 vCPU-minutes."]}}